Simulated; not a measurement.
{"formula": "KNaGdNbO5", "space_group": "P4/nmm", "property": "band gap", "method": {"name": "HSE06, without phonons or spin–orbit coupling", "program": "dft"}, "notes": ["HSE06 with spin–orbit coupling isn't set up here for magnets.", "The remaining notes are on the crystal's structure and ground state.", "r²SCAN can choose the wrong magnetic order, or give one to a crystal that really has none."], "caution": "The crystal's structure or ground state is in some doubt; see the notes after the results.", "values": {"band_gap_eV": 4.73, "gap_type": "direct", "valence_top_at": "Z", "conduction_bottom_at": "Z", "least_direct_gap_eV": 4.73, "band_gap_with_spin_orbit_eV": null}, "structure": {"origin_choice": 2, "cell": {"a": 5.659, "c": 8.219}, "sites": [["K", "2a", 0.75, 0.25, 0], ["Na", "2c", 0.25, 0.25, 0.2415], ["Gd", "2b", 0.75, 0.25, 0.5], ["Nb", "2c", 0.25, 0.25, 0.74], ["O", "2c", 0.25, 0.25, 0.9643], ["O", "8j", 0.0179, 0.0179, 0.6675]], "relaxed_in": "r²SCAN", "starting_structure": "a calculated one from the Materials Project"}, "ground_state": {"method": "r²SCAN", "program": "dft", "energy_above_hull_meV_per_atom": 0, "band_gap_eV": 3.61, "magnetic_order": "ferromagnetic", "kind_of_order_is_decided_in_this_method": false}, "notes_on_the_results": {"notes": ["Both edges belong to the majority spin.", "The valence bands are as high at Γ, to within 0.01 eV.", "The remaining notes are on the crystal's structure and ground state.", "The magnetic order is undecided, since the lowest states are too close to rank with confidence.", "The gap depends on the order: in r²SCAN and on the same k-points, another state, with opposed spins and no net moment, has a gap that is 0.31 eV wider."], "on_the_method": {"known_error": "In our tests on 35 oxides of early transition metals to which it gave over 4 eV, HSE06's gap was always wider than the measured one, mostly an edge of absorption, by 1.0 eV on average."}}, "run_times": {"this_property": ["HSE06 single point (18 atoms, 32 k-points, spin-polarised): 30 s on 16 vCPUs (AMD EPYC)."]}}